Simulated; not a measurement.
{"formula": "La5Si2Bi2", "space_group": "Cmce", "property": "surface energy and work function", "of": {"face": "(1 1 0)", "termination": "half a plane of La, with La at 0.36 Å and Si at 0.80 Å beneath it as cut"}, "method": {"name": "r²SCAN+rVV10 on a slab", "program": "dft", "known_error": "In our r²SCAN tests on four faces of Fe and Ni, work functions were 0.25 to 1.0 eV too low, and Fe's mean surface energy matched measurement; other magnets' are untested."}, "notes": ["The slab was started in the crystal's magnetic order, and no other was tried at the face.", "The surface stress is rough: in our test on one face of a metal, it went from 0.8 to 1.9 N/m with the mesh and the thickness.", "The moments are sizes, for each element's outermost atoms, however deep those lie. Each is within a sphere whose radius is about 0.4 of its atom's shortest bond, so a change in that bond at the face changes the value by that alone.", "The cut leaves half of one plane on each side, and a face that ends in a whole plane can have very different values.", "The cut breaks 9.3 La–Bi (3.33 to 3.39 Å), 8.0 La–Si (3.20 to 3.38 Å), 6.6 La–La (3.69 to 4.11 Å) and 1.3 Si–Si (2.54 Å) bonds per nm², for the two new faces together.", "The slab is bare and stoichiometric. A learned potential (PET-OMat) chose its cut and starting positions, from which r²SCAN+rVV10 relaxed it. A reconstruction may have been missed, and no other thickness was tried.", "The values leave out spin–orbit coupling.", "The remaining notes are on the crystal's structure and ground state.", "r²SCAN+rVV10 can give a metal moments that are too large, or that the real one lacks, and can choose the wrong order."], "structure": {"cell": {"a": 16.149, "b": 8.296, "c": 8.312}, "sites": [["La", "4a", 0, 0, 0], ["La", "16g", 0.1284, 0.177, 0.3236], ["Si", "8f", 0, 0.1084, 0.608], ["Bi", "8d", 0.2098, 0, 0]], "relaxed_in": "r²SCAN+rVV10", "starting_structure": "a calculated one from the Alexandria database", "slab": {"atoms": 72, "thickness_A": 14.8, "surface_cell": {"a": 9.08, "b": 16.62, "gamma": 90.0}}}, "values": {"surface_energy_J_per_m2": 1.03, "work_function_eV": 2.94, "tensile_surface_stress_averaged_over_directions_N_per_m": 1.4, "outer_atoms_move_out_from_slab_middle_A": {"La": -0.04}, "moment_within_spheres_of_topmost_atoms_μB": {"La": 0.44}, "their_moment_within_spheres_in_the_crystal_μB": {"La": 0.46}}, "ground_state": {"method": "r²SCAN+rVV10", "program": "dft", "energy_above_hull_meV_per_atom": 16, "magnetic_order": "ferromagnetic"}, "notes_on_the_results": {"notes": ["Another cut of this face gives 1.03 J/m², as the mean of its two sides."]}, "run_times": {"this_property": ["The learned potential PET-OMat, first guess at the structure, which DFT may not use (18 atoms): 11 s on 4 vCPUs (AMD EPYC).", "The learned potential PET-OMat, screening and relaxations of candidate slabs, 3 runs (at most 96 atoms): from 75 s (1 face) to 3.6 min (13 faces) on 16 vCPUs (AMD EPYC), summing to 6.2 min.", "r²SCAN+rVV10 relaxation in a fixed cell, 5 runs (36 atoms, spin-polarised, cell with vacuum, 6 steps): from 2.2 min (25 k-points) to 6.0 min (20 k-points) on 16 vCPUs, summing to 16 min.", "r²SCAN+rVV10 relaxation in a fixed cell (72 atoms, 12 k-points, spin-polarised, cell with vacuum, 8 steps): 17 min on 32 vCPUs (Intel Xeon).", "r²SCAN+rVV10 single point, 7 runs: from 37 s (36 atoms, 49 k-points, cell with vacuum) to 12 min (36 atoms, 42 k-points, spin-polarised, cell with vacuum) on 16 vCPUs (AMD EPYC), summing to 30 min.", "r²SCAN+rVV10 single point (18 atoms, 441 k-points, spin-polarised): 8 s on one H100 GPU.", "r²SCAN+rVV10 single point (18 atoms, 441 k-points): 4.4 min on 4 vCPUs (Intel Xeon 6975P-C).", "Together these used 23 vCPU-hours and 8 s of an H100.", "These runs were for 4 cuts of its faces together."]}}